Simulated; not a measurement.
{"formula": "TmTe", "space_group": "Fm-3m", "property": "the elastic constants, and the bulk, shear and Young's moduli", "method": {"name": "small strains, starting from the crystal as relaxed in r²SCAN", "program": "our DFT code", "run_in": "r²SCAN", "as_run": ["Our DFT code strained the relaxed crystal, in r²SCAN."], "in_general": "The cell is strained slightly along each independent direction, its atoms are relaxed, and the elastic constants are read from the stresses, in the ground state's own method and magnetic order. The moduli are Hill's means for a dense polycrystal at 0 K. They say how a perfect crystal gives at first, and nothing of when it yields or breaks. Our DFT code, VASP or ABINIT gives the forces and stresses, and our own scripts fit the constants to them. Outside our DFT code they also relax the atoms, and they correct VASP's stress for its cutoff.", "caveats": ["The ground state's runs didn't search the filling of the open d or f shell, so a state of lower energy, perhaps with a gap, may have been missed.", "Its ground states have the 4f electrons of Tm in the valence, without multiplets, so a moment is a spin moment alone. The real Tm²⁺ ion also has a larger orbital moment."]}, "notes": ["Our DFT code strained the relaxed crystal, in r²SCAN."], "caution": "Some of these results are doubtful; see the notes after them.", "structure": {"cell": {"a": 6.256}, "sites": [["Tm", "4a", 0, 0, 0], ["Te", "4b", 0.5, 0.5, 0.5]], "relaxed_in": "r²SCAN", "starting_structure": "a measured one from the Crystallography Open Database"}, "values": {"bulk_modulus_in_GPa": null, "shear_modulus_in_GPa": null, "Young's_modulus_in_GPa": null}, "notes_on_the_results": {"notes": ["Stiffness: no reliable result. A strained cell lies 0.6 meV per atom lower than it would if its stress were linear in the strain, so the stresses give no reliable elastic constants. That can happen where a strain lets an open shell's orbitals or spins settle into another state, or where the crystal is near an instability.", "A linear fit to the stresses all the same gives, in GPa, C₁₁ = 119, C₁₂ = 7.4, C₄₄ = 21.1 (atoms relaxed under strains of about 2%, averaged over magnetic domains). Hill's mean of those gives a bulk modulus of 44.7 GPa and a shear modulus of 31.6 GPa. These numbers may be far off, and don't count as results."]}, "run_times": {"this_calculation": ["Our DFT code, r²SCAN relaxation in a fixed cell for the elastic constants, with its SCF unconverged (8 atoms, 1,320 k-points, spin-polarised): 5.2 min on 16 vCPUs (AMD EPYC).", "Our DFT code, r²SCAN relaxation in a fixed cell for the elastic constants, 7 runs (8 atoms, 1,320 k-points, spin-polarised): from 3.2 min to 7.3 min (both of those: 1 step) on 16 vCPUs, summing to 38 min.", "Together these used 12 vCPU-hours."]}}